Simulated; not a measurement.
{"formula": "CaIrSn5", "space_group": "P4/mmm", "property": "Mössbauer parameters", "of": {"nucleus": "193Ir"}, "method": {"name": "r²SCAN", "program": "dft", "known_error": "These runs use's own PAW data, which differ from the ground state's."}, "notes": ["Spin–orbit coupling is left out, which can move the gradients at and beside Ir and Sn. In our tests it moved some heavy elements' by next to nothing, and Bi's in Bi₂Se₃ by over half.", "The remaining notes are on the crystal's structure and ground state.", "r²SCAN puts grey tin, the reference for Sn, about 0.1 eV per atom too far below white tin, the metal (against the real difference in Mehl et al., arXiv:2010.07168). So a metal's formation energy can be about 0.1 eV too high for each Sn atom, as our fit to measured intermetallics also finds, with a wide scatter. That changes its energy above the hull only where elemental Sn is a competing phase."], "values": {"sites": {"Ir": {"isomer_shift_mm_per_s": -0.84, "quadrupole_splitting_mm_per_s": 1.3, "Vzz_1e21_V_per_m2": 8.43, "asymmetry": 0, "Vzz_axis": "along c"}}}, "structure": {"cell": {"a": 4.669, "c": 7.821}, "sites": [["Ca", "1a", 0, 0, 0], ["Ir", "1b", 0, 0, 0.5], ["Sn", "1c", 0.5, 0.5, 0], ["Sn", "4i", 0, 0.5, 0.3045]], "relaxed_in": "r²SCAN", "starting_structure": "a calculated one from the Alexandria database"}, "ground_state": {"method": "r²SCAN", "program": "dft", "energy_above_hull_meV_per_atom": 107, "magnetic_order": "none"}, "notes_on_the_results": {"notes": ["The parameters are for atoms at rest. Velocities are for the γ ray of 73 keV. The splitting has the sign of eQVzz, for the ground level's tabulated quadrupole moment Q of +751 mb (Stone, IAEA, INDC(NDS)-0833, 2021).", "By Löwdin's projections in the DFT code, Ir's d orbitals hold 8.22 electrons, and dxy + dx²−y² − (dxz + dyz)/2 − dz² is −0.03, with z along the axis of Vzz. These counts move charge from anions to cations, so they compare only between sites with like neighbours, and to about 0.03 electron. A positive imbalance makes Vzz more positive, but uneven p orbitals, which aren't counted, often outweigh it.", "The isomer shift is against Ir metal, from the density at the nucleus by a straight line that is fitted to the measured shifts of 7 sites. So few sites make the known error itself unsure, and five of them are complex ions, which we calculated in salts of our own choice."]}, "run_times": {"this_property": ["r²SCAN single point with electric field gradients (7 atoms, 2,268 k-points): 2.4 min on 4 vCPUs (Intel Xeon).", "r²SCAN single point with electric field gradients on a coarser k-mesh as a check (7 atoms, 1,152 k-points): 68 s on 4 vCPUs (Intel Xeon).", "r²SCAN single point (7 atoms, 512 k-points): 19 s on 4 vCPUs (Intel Xeon).", "Together these used 15 vCPU-minutes."]}}